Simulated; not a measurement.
{"formula": "Cs4In2S5", "space_group": "P-1", "property": "Bader charges", "method": {"name": "r²SCAN+rVV10, with Bader's analysis of the density", "program": "our DFT code", "known_error": "In our tests on over 100 crystals, our DFT code's and VASP's mean charges of an element differed by 0.01 e in the median, and by about 0.3 e at most, in perchlorates, where our DFT code's match a calculation with all the electrons."}, "notes": ["Sites are numbered by element in the order of the structure's list, and are given only where an element's atoms differ by 0.05 e or more.", "A Bader charge is not an oxidation state: in a salt it's usually smaller, and in an alloy it also counts how the atoms share the space.", "Our own script averages the atoms' charges, and gives any maximum of the density on a bond between two like atoms of a non-metal or metalloid to those atoms.", "The remaining notes are on the crystal's structure and ground state.", "The gap in r²SCAN+rVV10 is typically 20 to 30% too narrow, by our tests."], "structure": {"cell": {"a": 7.738, "b": 9.718, "c": 11.177, "alpha": 73.41, "beta": 69.43, "gamma": 84.21}, "sites": [["Cs", "2i", 0.0076, 0.2885, 0.4084], ["Cs", "2i", 0.0413, 0.6863, 0.0468], ["Cs", "2i", 0.2649, 0.9734, 0.1618], ["Cs", "2i", 0.3681, 0.3239, 0.5957], ["In", "2i", 0.3827, 0.9106, 0.6675], ["In", "2i", 0.4664, 0.497, 0.1587], ["S", "2i", 0.2278, 0.0172, 0.8455], ["S", "2i", 0.2422, 0.608, 0.3149], ["S", "2i", 0.2904, 0.0099, 0.4629], ["S", "2i", 0.3204, 0.6453, 0.7295], ["S", "2i", 0.3348, 0.3494, 0.0603]], "relaxed_in": "r²SCAN+rVV10", "starting_structure": "a calculated one from the Materials Project"}, "values": {"mean_charges_e": {"Cs": 0.8, "In": 1.28, "S": -1.15}, "charges_of_unlike_sites_e": {"S1": -1.19, "S2": -1.21, "S3": -1.13, "S4": -1.13, "S5": -1.12}, "mean_basin_volumes_Å3": {"Cs": 38.6, "In": 19.1, "S": 36.8}}, "ground_state": {"method": "r²SCAN+rVV10", "program": "our DFT code", "energy_above_hull_meV_per_atom": 0, "magnetic_order": "none"}, "run_times": {"this_property": ["Our DFT code, r²SCAN+rVV10 single point with Bader charges (22 atoms, 60 k-points): 27 s on 16 vCPUs (AMD EPYC)."]}}